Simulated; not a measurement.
{"formula": "Ba2Ca3Al5Sn", "space_group": "P-6m2", "property": "Mössbauer parameters", "of": {"nucleus": "119Sn"}, "method": {"name": "r²SCAN", "program": "dft", "known_error": "In our tests its isomer shifts missed 27 measured ones by 0.12 mm/s on average, and its splittings were typically a quarter off, and too large for tin(II)."}, "notes": ["The parameters are for atoms at rest. Velocities are for the γ ray of 23.87 keV. The splitting has the sign of eQVzz, for the excited level's tabulated quadrupole moment Q of −132 mb (Stone, IAEA, INDC(NDS)-0833, 2021).", "The isomer shift is against CaSnO₃ or SnO₂, from the density at the nucleus by a straight line that is fitted to the measured shifts of 27 sites. How well it ranks similar crystals hasn't been tested.", "Spin–orbit coupling is left out, which can move the gradients at and beside Sn. In our tests it moved some heavy elements' by next to nothing, and Bi's in Bi₂Se₃ by over half."], "structure": {"cell": {"a": 5.752, "c": 10.769}, "sites": [["Ba", "2g", 0, 0, 0.1928], ["Ca", "1c", "1/3", "2/3", 0], ["Ca", "2i", "2/3", "1/3", 0.3364], ["Al", "2h", "1/3", "2/3", 0.3086], ["Al", "3k", 0.1604, 0.8396, 0.5], ["Sn", "1e", "2/3", "1/3", 0]], "relaxed_in": "r²SCAN", "starting_structure": "a calculated one from the Open Quantum Materials Database"}, "values": {"sites": {"Sn": {"isomer_shift_mm_per_s": 1.88, "quadrupole_splitting_mm_per_s": -0.76, "Vzz_1e21_V_per_m2": 9.15, "asymmetry": 0, "Vzz_axis": "along c (towards a neighbouring Ca)"}}}, "ground_state": {"method": "r²SCAN", "program": "dft", "energy_above_hull_meV_per_atom": 25, "magnetic_order": "none"}, "notes_on_the_results": {"notes": ["By Löwdin's projections, Sn's valence shell holds 1.45 s and 3.35 p electrons, of which the p orbital along the axis of Vzz holds 1.04 electrons, and the two across it 1.16 each on average. These counts move charge from anions to cations, so they compare only between sites with like neighbours, and to about 0.03 electron. In our tests an imbalance of under 0.2 electron followed the gradient poorly. In a few test crystals an s electron was worth about +3.6 mm/s of shift, and a p electron −0.4."]}, "run_times": {"this_property": ["r²SCAN single point with electric field gradients (11 atoms, 726 k-points): 11 s on 16 vCPUs (AMD EPYC).", "r²SCAN single point with electric field gradients (11 atoms, 405 k-points): 22 s on 4 vCPUs (AMD EPYC).", "r²SCAN single point (11 atoms, 405 k-points): 20 s on 4 vCPUs (AMD EPYC).", "Together these used 5.7 vCPU-minutes."]}}